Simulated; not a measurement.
{"formula": "Nb2PdGa", "space_group": "P4/mmm", "property": "Bader charges", "method": {"name": "r²SCAN, with Bader's analysis of the density", "program": "our DFT code", "known_error": "In our tests on over 100 crystals, our DFT code's and VASP's mean charges of an element differed by 0.01 e in the median, and by about 0.3 e at most, in perchlorates, where our DFT code's match a calculation with all the electrons."}, "notes": ["A Bader charge is not an oxidation state: in a salt it's usually smaller, and in an alloy it also counts how the atoms share the space.", "Our own script averages the atoms' charges, and gives any maximum of the density on a bond between two like atoms of a non-metal or metalloid to those atoms.", "Electrons between the atoms, as in an electride, count as an atom's unless the density has a maximum there."], "values": {"mean_charges_e": {"Nb": 0.68, "Pd": -1.05, "Ga": -0.3}, "mean_basin_volumes_Å3": {"Nb": 15.2, "Pd": 18.8, "Ga": 15.5}}, "structure": {"cell": {"a": 3.852, "c": 4.358}, "sites": [["Nb", "2e", 0, 0.5, 0.5], ["Pd", "1a", 0, 0, 0], ["Ga", "1c", 0.5, 0.5, 0]], "relaxed_in": "r²SCAN", "starting_structure": "a calculated one from the Alexandria database"}, "ground_state": {"method": "r²SCAN", "program": "our DFT code", "energy_above_hull_meV_per_atom": 93, "magnetic_order": "none"}, "run_times": {"this_property": ["Our DFT code, r²SCAN single point with Bader charges (4 atoms, 3,168 k-points): 25 s on 4 vCPUs (Intel Xeon)."]}}